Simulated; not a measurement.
{"formula": "Y3PTe2", "space_group": "C2/m", "property": "band gap", "method": {"name": "HSE06, without phonons or spin–orbit coupling, but for the values that name the coupling", "program": "dft", "known_error": "In our tests HSE06 closed several narrow gaps, of up to 0.3 eV, and an optical one of 0.75 eV. A zero can also be false where the real crystal has a lower symmetry."}, "notes": ["The calculation keeps the crystal's symmetry, so it could miss a gap that needs orbitals or charges to order, or atoms to pair."], "values": {"band_gap_eV": 0.0, "band_gap_with_spin_orbit_eV": 0.0}, "structure": {"cell": {"a": 7.272, "b": 12.576, "c": 7.442, "beta": 108.98}, "sites": [["Y", "4i", 0.2875, 0, 0.7867], ["Y", "8j", 0.2473, 0.3209, 0.7811], ["P", "4g", 0, 0.332, 0], ["Te", "2a", 0, 0, 0], ["Te", "2d", 0, 0.5, 0.5], ["Te", "4h", 0, 0.1587, 0.5]], "relaxed_in": "r²SCAN+rVV10", "starting_structure": "a calculated one from the Alexandria database"}, "ground_state": {"method": "r²SCAN+rVV10", "program": "dft", "energy_above_hull_meV_per_atom": 12, "band_gap_eV": 0.0, "band_gap_with_spin_orbit_eV": 0.0, "magnetic_order": "none"}, "notes_on_the_results": {"notes": ["When HSE06 is made self-consistent with spin–orbit coupling, there is still no gap."]}, "run_times": {"this_property": ["HSE06 single point with band energies (12 atoms, 60 k-points, bands at 10 k-points): 37 s on 16 vCPUs (AMD EPYC).", "r²SCAN+SOC single point with band energies (12 atoms, 100 k-points, with a search for the band edges over many further k-points): 40 s on 16 vCPUs (AMD EPYC).", "HSE06+SOC single point with band energies (12 atoms, 60 k-points, bands at 4 k-points): 3.6 min on 32 vCPUs (AMD EPYC).", "r²SCAN single point (12 atoms, 30 k-points): 9 s on 4 vCPUs (AMD EPYC).", "r²SCAN single point (12 atoms, 288 k-points): 12 s on 16 vCPUs (AMD EPYC).", "r²SCAN single point with band energies (12 atoms, 160 k-points, bands at 241 k-points): 17 s on 16 vCPUs (AMD EPYC).", "Together these used 2.4 vCPU-hours."]}}